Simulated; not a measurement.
{"property": "capture of carriers at a defect's level", "host": "β-Si₃N₄", "formula": "Si3N4", "space_group": "P6_3/m", "defect": "Hf on a site of Si next to Si on a site of N", "symbol": "Hf_Si–Si_N", "level": "(+1/0)", "lies_on": "site 2 of N's 2 kinds (3 Si at a mean 1.74 Å in the crystal)", "method": "Every value is calculated by DFT, and not measured, in our plane-wave PAW DFT code. Each is under its method's name: the screened hybrid HSE06; DD-r²SCAN, which is r²SCAN with a share of 1/ε∞ = 0.248 of unscreened exact exchange; the middle-range hybrid HISS; or plain r²SCAN, whose gap is too narrow. The cell has 168 sites, on r²SCAN's lattice, with one mean-value k-point and smooth cutoffs centred on 480 eV (HSE06 and HISS) and 510 eV (DD-r²SCAN and r²SCAN). Each charge's start came from a search of many sites, shapes and spins in r²SCAN and HSE06, on an earlier build. HSE06 relaxed those starts. To find two states that a downhill path joins, one charge's structure is then given the other charge and relaxed. Each method relaxed both states at those spins, and followed each along the line through the minima, with closed shells kept unpolarised. Lower electronic states were searched for at both minima's structures, and not at the other points. The points take a looser SCF tolerance than the default, which moved a test's energy by under 0.2 meV. Where the carrier leaves its orbital on the defect, the difference of the two curves is extended as a straight line. Levels have Kumagai and Oba's correction (Phys. Rev. B 89, 195205), and count from that method's own band edges. The ions beyond the cell are added, as a second vibration that a point charge displaces, to the relaxation energies, Huang–Rhys factors, light, barriers and cross-sections. Cross-sections follow Alkauskas, Yan and Van de Walle (Phys. Rev. B 90, 075202), on each method's anharmonic curves. All take HSE06's electron–phonon coupling with the bands within 26 meV of the edge, uncorrected for the cell's charge, and a point charge's Sommerfeld factor at HSE06's harmonic mean mass. That analysis is by our own code. There is no spin–orbit coupling, dispersion term, vibrational entropy or narrowing of the gap by vibrations.", "lab_check": {"result": "This kind missed most of the marks that were set before it was compared with measurements. Only its levels passed. The figures are HSE06's, mostly for Si, Ge and GaN, and no gate oxide or silicon nitride was checked.", "levels": "Passed in HSE06 and DD-r²SCAN, and missed in the other two. 55 of 57 were found, and missed by 0.13 eV on average (10% of the gap), and by up to 0.67. DD-r²SCAN's missed by 0.13, HISS's by 0.18 and r²SCAN's by 0.28. Differences within a host missed by 0.14 eV, which is 90% of their mean size, though those over 0.2 eV had the right sign in 93% of pairs. The only three in oxides (Ga₂O₃ and ZnO) were all about 0.4 eV too shallow (34 to 71% of their depth). HSE06's gaps of GaN and AlN are 8% too narrow, and the other hybrids' 5 to 16% too wide. Oxides' gaps may be further off.", "relaxation_energies": "Missed. 20 were too large by 0.17 eV on average (53% of the measured mean), as an offset and not a factor, and the other hybrids' were larger still. In GaN about 0.07 eV of that comes from how the measured ones are defined. Changes within a host were good to 28%, and those over 0.1 eV had the right sign in 96% of pairs. Ten phonon energies were 37% too low, largely as they leave out the ions beyond the cell.", "light": "Missed. All 16 energies were too low, by 0.45 eV on average (17%; DD-r²SCAN's missed by 12% and HISS's by 11%) and by up to 1.3 in ZnO, though changes over 0.2 eV within a host all had the right sign. Ten widths in GaN were within 11% on average, but their order was unreliable.", "cross_sections": "Missed badly. 30 of 44 got a value. The 16 that release under three times their relaxation energy were off by a median factor of 10, and by up to 10⁵. The other 14 were off by a median factor of about 6,000, and by up to 10¹⁰ or more, nearly all too low, as were all 7 at attractive centres.", "barriers": "Missed. The cross-sections' own had a value for only 11, which missed by 0.02 eV on average, or as much as their size. Of the 16 classical barriers on the curves, 8 were under 0.1 eV, and the rest were 0.12 to 2.3 eV. So a high barrier or a small cross-section here doesn't show that the real capture is slow."}, "known_error": "A random sample, of 69 levels of 25 defects, was repeated in HSE06 in a cell about twice as large, at one k-point. In gaps over 2 eV the levels moved by 0.3% of the gap on average, the relaxation energies by 1.5% of their mean and the barriers by 5% of theirs. In narrower gaps those were 1.3%, 7% and 27%, the last mostly in a few cases. Cross-sections typically moved under twofold, but at worst by over 10⁵ (in Ge). By the later, fuller set of those repeats, about one in nine distances between the minima, and one in seven Huang–Rhys factors, moved by 10% or more. Searching 26 crossings in all coordinates changed their barriers by about 20% of their mean, and lowered 5 by over 0.1 eV. In a small cell, VASP's HSE06 repeated 172 sums of the two relaxation energies to 0.3% of their mean in the wider gaps, and to 0.5% in the narrower. In one more it ended in another electronic state, and was 55% higher. A barrier that rests on an extended curve is rough. Searching 61 defects again, with three times the random moves, found a lower state at 7 of their 183 stable charges (4%).", "definitions": "Q is the mass-weighted distance along the straight line from the higher charge's minimum (x = 0) to the lower's (x = 1). A charge's relaxation energy is its energy at the other's structure above its own minimum. Its phonon energy is from the cell's curvature along Q about that minimum, and its Huang–Rhys factor counts the phonons in its relaxation. A barrier on the curves is the least classical energy at which the two states meet, with the carrier at its band's edge. Tunnelling or a crossing off the line can make a real activation energy far lower, and a repulsive centre's field adds to it. Marcus's is (released − λ)²/4λ, for the mean relaxation energy λ, where the two are within twofold. A capture is inverted if it releases more than the final charge's relaxation energy. Light's energies are vertical ones, between the level and that band's edge. They're given where they lie in the gap and both charges keep the carrier on the defect, and don't show that it glows. A width is at half height, for a Gaussian. It takes one vibration along the line for all those in the cell, and so is narrower than they would give wherever soft and stiff ones both take part. A cross-section is for direct capture by many phonons alone, into one final structure, and is the coefficient over √(3kT/m), with the density-of-states mass. It leaves out capture through excited or hydrogen-like states, other vibrations, Auger capture and light, so a real one can be far larger. The carrier is taken to be in its band, though many oxides trap holes by themselves. A host's atom between the sites, with an empty site beside it, has sometimes just swung aside by about 1 Å, with its bonds whole. A small v is a vacancy.", "notes_with_values_in_HSE06_unless_they_name_another_method": ["Some of these results are doubtful; see the notes after them."], "band_gap_eV": {"HSE06": 5.77, "DD-r²SCAN": 6.95, "HISS": 6.62, "r²SCAN": 4.99}, "level_above_valence_band_eV": {"HSE06": 2.42, "DD-r²SCAN": 2.92, "HISS": 2.92, "r²SCAN": 1.79}, "distance_between_the_minima_u½Å": {"HSE06": 1.64, "DD-r²SCAN": 1.67, "HISS": 1.73, "r²SCAN": 1.55}, "longest_move_of_an_atom_Å": {"HSE06": 0.16, "DD-r²SCAN": 0.16, "HISS": 0.17, "r²SCAN": 0.15}, "part_of_each_relaxation_energy_from_ions_beyond_the_cell_eV": 0.21, "states": [{"charge": 1, "net_spin_μB": 0, "structure_in_HSE06": "One Si lies between the sites, with 1 N at 1.94 Å and 2 Si at 2.25 to 2.37 Å. One Hf lies 0.33 Å from a 4-fold site of Si, with 4 N at 2.00 to 2.79 Å. A 3-fold site of N is empty, 1.66 Å from the Si and 1.44 Å from the Hf. Those two atoms are 2.64 Å apart.", "relaxation_energy_eV": {"HSE06": 0.68, "DD-r²SCAN": 0.71, "HISS": 0.74, "r²SCAN": 0.64}, "phonon_energy_meV": {"HSE06": 37, "DD-r²SCAN": 38, "HISS": 38, "r²SCAN": 38}, "Huang_Rhys_factor": {"HSE06": 14.0, "DD-r²SCAN": 15.0, "HISS": 16.0, "r²SCAN": 13.0}}, {"charge": 0, "net_spin_μB": 1, "structure_in_HSE06": "One Si lies between the sites, with 1 N at 2.03 Å and 2 Si at 2.34 to 2.35 Å. One Hf lies 0.38 Å from a 4-fold site of Si, with 4 N at 2.02 to 2.83 Å. A 3-fold site of N is empty, 1.78 Å from the Si and 1.39 Å from the Hf. Those two atoms are 2.68 Å apart.", "relaxation_energy_eV": {"HSE06": 0.71, "DD-r²SCAN": 0.74, "HISS": 0.77, "r²SCAN": 0.68}, "phonon_energy_meV": {"HSE06": 41, "DD-r²SCAN": 41, "HISS": 41, "r²SCAN": 42}, "Huang_Rhys_factor": {"HSE06": 14.0, "DD-r²SCAN": 14.0, "HISS": 15.0, "r²SCAN": 13.0}}], "electron_capture": {"reaction": "Hf_Si–Si_N(+1) + e⁻ → Hf_Si–Si_N(0)", "centre": "attractive", "energy_released_eV": {"HSE06": 3.35, "DD-r²SCAN": 4.03, "HISS": 3.7, "r²SCAN": 3.2}, "barrier_rests_on_an_extended_curve_in": "HSE06, DD-r²SCAN, HISS and r²SCAN", "barrier_on_the_curves_eV": {"HSE06": "over 2.5", "DD-r²SCAN": "over 2.5", "HISS": "over 2.5"}, "Marcus's_barrier_eV": {"HSE06": "over 2.5", "DD-r²SCAN": "over 2.5", "HISS": "over 2.5", "r²SCAN": 2.46}, "emitted_light_eV": {"HSE06": 2.64, "DD-r²SCAN": 3.29, "HISS": 2.93, "r²SCAN": 2.52}, "its_width_at_0_K_eV": {"HSE06": 0.51, "DD-r²SCAN": 0.51, "HISS": 0.52, "r²SCAN": 0.5}, "absorbed_light_that_frees_the_carrier_eV": {"HSE06": 4.03, "DD-r²SCAN": 4.73, "HISS": 4.44, "r²SCAN": 3.84}, "doubts_on_the_cross_section": "In HSE06 the capture releases over three times its relaxation energy, where one vibration gives far too little, and other routes usually take over. An attractive centre often captures much faster through its hydrogen-like states.", "direct_multiphonon_cross_section_at_300_K_cm²": {"HSE06": "under 1e-24", "DD-r²SCAN": "under 1e-24", "HISS": "under 1e-24", "r²SCAN": "under 1e-24"}, "in_HSE06": {"coupling_eV_per_u½Å": 0.063, "coupling_taken_at": "Hf_Si–Si_N(0)", "Sommerfeld_factor_at_300_K": 14.0}}, "hole_capture": {"reaction": "Hf_Si–Si_N(0) + h⁺ → Hf_Si–Si_N(+1)", "centre": "neutral", "energy_released_eV": {"HSE06": 2.42, "DD-r²SCAN": 2.92, "HISS": 2.92, "r²SCAN": 1.79}, "Marcus's_barrier_eV": {"HSE06": 1.07, "DD-r²SCAN": 1.67, "HISS": 1.57, "r²SCAN": 0.49}, "emitted_light_eV": {"HSE06": 1.74, "DD-r²SCAN": 2.22, "HISS": 2.19, "r²SCAN": 1.15}, "its_width_at_0_K_eV": {"HSE06": 0.49, "DD-r²SCAN": 0.5, "HISS": 0.51, "r²SCAN": 0.49}, "absorbed_light_that_frees_the_carrier_eV": {"HSE06": 3.13, "DD-r²SCAN": 3.66, "HISS": 3.69, "r²SCAN": 2.47}, "doubts_on_the_cross_section": "In HSE06 the capture releases over three times its relaxation energy, where one vibration gives far too little, and other routes usually take over.", "direct_multiphonon_cross_section_at_300_K_cm²": {"HSE06": 3.6e-23, "DD-r²SCAN": "under 1e-24", "HISS": "under 1e-24", "r²SCAN": 8.9e-20}, "in_HSE06": {"coupling_eV_per_u½Å": 0.0079, "coupling_taken_at": "Hf_Si–Si_N(+1)", "Sommerfeld_factor_at_300_K": 1.0, "coefficient_at_300_K_cm³_per_s": 4.1e-16, "cross_section_cm²": {"150 K": 2e-23, "450 K": 1e-22}, "its_activation_energy_near_300_K_eV": 0.05}}, "agreement_between_methods": {"the_level_lies": {"in the gap's lower half": "HSE06, DD-r²SCAN, HISS and r²SCAN"}, "the_lower_barrier_on_the_curves_is": {"the hole's": "HSE06, DD-r²SCAN, HISS and r²SCAN"}, "the_electron's_capture_is": {"inverted": "HSE06, DD-r²SCAN, HISS and r²SCAN"}, "the_hole's_capture_is": {"inverted": "HSE06, DD-r²SCAN, HISS and r²SCAN"}, "range_of_λ_among_the_hybrids_as_percent_of_its_mean": 8}, "atoms_in_HSE06": {"orbital_that_takes_the_carrier": "By Löwdin's projections at x = 0.5 and one k-point, which can make like atoms differ, it has 40% on Si1 (mostly p), 25% on Hf1 (mostly d) and 8% on Si3 (mostly p), and 1% on the half of the atoms that is furthest from the defect.", "bonds_and_near_distances_that_change_most_Å_from_+1_to_0": ["N1–Si1 1.936 → 2.025", "Si3–Si1 2.255 → 2.340", "N4–Hf1 2.022 → 2.066", "N2–Hf1 2.004 → 2.043", "N5–Hf1 2.792 → 2.828", "N6–Si3 1.720 → 1.749"], "columns": "atom | place at x = 0, in Å from the defect's middle | move to x = 1, in Å | moments at x = 0 and 1, in μB | Bader charges likewise", "nearest_atoms": ["Si1 | 1.05 -0.51 0.75 | 0.13 0.07 0.06 | 0.00 0.35 | 0.74 0.51", "Hf1 | -0.58 0.61 -1.00 | 0.03 -0.06 0.02 | 0.00 0.22 | 2.29 2.20", "Si2 | -0.46 0.94 1.85 | 0.02 -0.01 -0.02 | 0.00 0.03 | 2.16 2.04", "N1 | 0.59 -2.17 1.63 | -0.04 -0.01 -0.02 | 0.00 0.04 | -2.39 -2.40", "N2 | -2.02 1.98 -1.19 | 0.02 -0.01 0.03 | 0.00 0.01 | -2.19 -2.22", "N3 | -0.43 -0.26 -2.80 | 0.01 -0.01 -0.02 | 0.00 0.00 | -2.19 -2.21", "N4 | 0.96 1.92 -1.16 | 0.00 0.04 -0.01 | 0.00 0.02 | -2.18 -2.23", "Si3 | -0.36 -2.11 0.02 | -0.04 0.15 -0.01 | 0.00 0.08 | 2.10 1.94", "N5 | -3.13 -0.50 -1.19 | -0.03 -0.01 -0.01 | 0.00 0.01 | -2.38 -2.38", "N6 | 0.51 -2.61 -1.38 | -0.02 0.02 0.02 | 0.00 0.01 | -2.40 -2.41"]}, "curves_in_HSE06": {"columns": "x | Q in u½Å | the cell's energy in eV above its own minimum, of Hf_Si–Si_N(+1) | of Hf_Si–Si_N(0). Brackets mark a point that the curve leaves out, as one charge's electrons are changing their state there or before it, and a dash one that wasn't obtained.", "points": ["-2.51 | -4.13 | 2.587 | (5.148)", "-1.82 | -2.99 | 1.389 | 3.491", "-1.17 | -1.92 | 0.590 | 2.176", "-0.55 | -0.91 | 0.135 | 1.170", "0.00 | 0.00 | 0.000 | 0.506", "0.25 | 0.41 | 0.029 | 0.290", "0.50 | 0.82 | 0.115 | 0.131", "0.75 | 1.23 | 0.262 | 0.033", "1.00 | 1.64 | 0.469 | 0.000", "1.51 | 2.49 | 1.095 | 0.149", "2.03 | 3.33 | 1.993 | 0.613", "2.53 | 4.16 | 3.166 | 1.414", "3.04 | 5.00 | 4.670 | 2.617"]}, "host_crystal": {"primitive_cell_Å": ["0.0000 0.0000 -2.9061", "3.8027 -6.5865 0.0000", "-7.6055 0.0000 0.0000"], "supercell_matrix": [[0, 2, 1], [0, 1, -1], [-4, -1, 0]], "nearest_image_Å": 13.2, "means_over_directions_in_r²SCAN": {"optical_permittivity": 4.02, "static_permittivity": 7.75, "mean_longitudinal_optical_phonon_meV": 130}, "masses_of_one_band_and_valley_in_HSE06": {"electron": {"density_of_states": 0.71, "harmonic_mean": 0.47}, "hole": {"density_of_states": 1.0, "harmonic_mean": 0.96}}}, "notes_on_the_results": {"notes_with_values_in_HSE06_unless_they_name_another_method": ["This Hf_Si–Si_N(+1) lies 0.74 eV above the lowest that was found at that charge, which lies on site 1 of N's 2 kinds (3 Si at a mean 1.73 Å in the crystal). The level between the two charges' lowest states, which needs a change of site, is at 3.15 eV from the valence band's edge.", "In the search for starts this pair at +1 lay above its separated parts at every Fermi level, so there it isn't bound, and would last only while they can't move."]}, "run_times": ["HSE06 relaxation and search for lower electronic states in our DFT code, 4 runs (168 atoms): 19 to 26 s each on one H100.", "HSE06 in our DFT code: both charges' relaxations, the points of both curves, and the searches for lower electronic states (168 atoms): 135 s on one H100.", "HSE06 relaxation of the perfect supercell, and band edges in the primitive cell, in our DFT code (168 atoms): 27 s on one H200.", "HSE06 electron–phonon couplings with the band edges in our DFT code (168 atoms): 103 s on one H100.", "DD-r²SCAN in our DFT code: both charges' relaxations, the points of both curves, and the searches for lower electronic states (168 atoms): 180 s on one H100.", "DD-r²SCAN relaxation of the perfect supercell, and band edges in the primitive cell, in our DFT code (168 atoms): 17 s on one H200.", "HISS in our DFT code: both charges' relaxations, the points of both curves, and the searches for lower electronic states (168 atoms): 224 s on one H100.", "HISS relaxation of the perfect supercell, and band edges in the primitive cell, in our DFT code (168 atoms): 37 s on one H200.", "r²SCAN in our DFT code: both charges' relaxations, the points of both curves, and the searches for lower electronic states (168 atoms): 659 s on 32 vCPUs (AMD EPYC 9755).", "r²SCAN relaxation of the perfect supercell, and band edges in the primitive cell, in our DFT code (168 atoms): 12 s on 32 vCPUs (AMD EPYC)."]}